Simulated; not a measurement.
{"formula": "YNiRu2Ga4", "space_group": "R-3m", "property": "plasma frequency and Fermi velocity", "method": {"name": "r²SCAN", "program": "The DFT code and BoltzTraP2 26.3.1", "known_error": "In our tests on 28 metals, its plasma frequencies missed the measured ones by 13% in the median and were mostly too high, most of all in the magnets Fe and FeSn, at 1.7 and 2.6 times the measured."}, "notes": ["BoltzTraP2 interpolated the bands from 512 irreducible k-points. The sums over the Fermi surface are at 300 K, without spin–orbit coupling. The plasma frequency is Drude's, unscreened. All electrons are taken to have one mean free path λ, which isn't calculated. Correlations that make electrons heavier are left out."], "values": {"plasma_frequency_eV": 3.96, "rms_fermi_velocity_1e5_m_per_s": 4.12, "resistivity_times_mean_free_path_1e-16_ohm_m2": 14.5, "lowest_plasma_frequency_eV": 2.52, "highest_plasma_frequency_eV": 4.51, "resistivity_times_mean_free_path_along_best_axis_1e-16_ohm_m2": 11.9, "resistivity_times_mean_free_path_along_worst_axis_1e-16_ohm_m2": 26.2}, "structure": {"cell": {"a": 4.174, "c": 25.211}, "sites": [["Y", "3a", 0, 0, 0], ["Ni", "3b", 0, 0, 0.5], ["Ru", "6c", 0, 0, 0.2328], ["Ga", "6c", 0, 0, 0.1318], ["Ga", "6c", 0, 0, 0.402]], "relaxed_in": "r²SCAN", "starting_structure": "a calculated one from the Alexandria database"}, "ground_state": {"method": "r²SCAN", "program": "dft", "energy_above_hull_meV_per_atom": 92, "magnetic_order": "none"}, "notes_on_the_results": {"notes": ["The plasma frequency is 4.51 eV in the ab plane and 2.52 along c, with a root mean square of 3.96. On their own k-mesh, these sums have 0.56 states per eV and atom at the Fermi level.", "The resistivity times λ is 11.9 × 10⁻¹⁶ Ω m² in the ab plane and 26.2 along c, with a harmonic mean of 14.5."]}, "run_times": {"this_property": ["r²SCAN single point with band energies (8 atoms, 432 k-points, bands at 80 k-points): 18 s on 4 vCPUs (AMD EPYC).", "r²SCAN single point with band energies, 4 runs (8 atoms, 432 k-points): from 9 s (bands at 213 k-points) to 16 s (bands at 512 k-points) on 16 vCPUs (AMD EPYC), summing to 48 s.", "BoltzTraP2, band interpolation and Boltzmann transport, 3 runs (8 atoms, 5 bands): from 5 s (213 irreducible k-points) to 7 s (512 irreducible k-points) on 4 vCPUs (AMD EPYC), summing to 18 s.", "Together these used 15 vCPU-minutes."]}}